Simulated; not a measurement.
{"formula": "K3SbS4", "space_group": "Cmc2_1", "property": "the optical frequencies, with the atoms that move in each", "method": {"name": "lattice dynamics at Γ, starting from the crystal as relaxed in r²SCANh", "program": "our DFT code", "run_in": "r²SCANh", "as_run": ["Our DFT code calculated the vibrations at Γ by perturbation theory in r²SCANh, for the relaxed crystal. The force constants come from a coarser k-mesh than usual, and are corrected by the change that r²SCAN shows between the two."], "in_general": "The harmonic frequencies at the zone centre of the primitive cell are calculated in the ground state's own method and magnetic order, for a metal or an insulator. They leave out the longitudinal shift, anharmonicity and the rest of the zone, so they can't show that a crystal is stable. Against 15 or more crystals' measurements, r²SCAN's and HSE06's highest frequency was typically 2 or 3% off, more if soft. Our DFT code gives the force constants, or VASP the forces on displaced atoms, from which our own scripts take them. The scripts impose the crystal's symmetry and the acoustic sum rule, and find the modes."}, "notes": ["Our DFT code calculated the vibrations at Γ by perturbation theory in r²SCANh, for the relaxed crystal. The force constants come from a coarser k-mesh than usual, and are corrected by the change that r²SCAN shows between the two."], "caution": "Some of these results are doubtful; see the notes after them.", "values": {"lowest_optical_vibration_at_Γ_in_cm⁻¹": 16, "highest_vibration_at_Γ_without_the_longitudinal_shift_in_cm⁻¹": 386}, "structure": {"cell": {"a": 10.716, "b": 11.374, "c": 7.713}, "sites": [["K", "4a", 0, 0.1979, 0], ["K", "8b", 0.2205, 0.4654, 0.0071], ["Sb", "4a", 0, 0.2567, 0.5014], ["S", "4a", 0, 0.0732, 0.3624], ["S", "4a", 0, 0.4074, 0.2937], ["S", "8b", 0.1782, 0.2734, 0.675]], "relaxed_in": "r²SCANh", "starting_structure": "a measured one from the Crystallography Open Database"}, "notes_on_the_results": {"notes": ["Optical vibrations at Γ in cm⁻¹, each with the element that has the largest share of its kinetic energy: 16 (74% K), 51 (45% K), 57 (81% K), 57 (45% Sb), 59 (41% Sb), 59 (84% K), 63 (56% K), 84 (76% K), 84 (81% K), 87 (59% K), 89 (56% K), 97 (55% K), 102 (83% K), 113 (88% K), 115 (81% K), 122 (60% S), 122 (83% S), 124 (51% S), 133 (72% K), 135 (51% K), 140 (54% S), 140 (61% K), 141 (77% K), 141 (86% K), 144 (56% S), 146 (75% K), 151 (53% K), 175 (95% S), 176 (95% S), 178 (96% S), 179 (99% S), 192 (75% S), 192 (76% S), 192 (77% S), 197 (85% S), 198 (80% S), 199 (81% S), 363 (98% S), 363 (99% S), 371 (77% S), 374 (77% S), 377 (76% S), 380 (73% S), 383 (73% S), 386 (73% S). In a polar crystal these are the transverse frequencies.", "The lowest frequency is too near zero to tell whether the crystal would distort, since for such a vibration a real one under 20 cm⁻¹ can't be told from an imaginary one.", "Each element's frequency in cm⁻¹, if one of its atoms moved in every primitive cell, all in step, with the other atoms held, as a root mean square over sites and directions: K 112, Sb 210 and S 233. The root mean square of all the frequencies at Γ, with the three acoustic ones as zero, is 193 cm⁻¹."], "on_the_method": {"caveats": ["The lowest frequency is too near zero to tell whether the crystal would distort, since for such a vibration a real one under 20 cm⁻¹ can't be told from an imaginary one."]}}, "run_times": {"this_calculation": ["Our DFT code, r²SCANh DFPT Γ-point phonons with their ground state (16 atoms, 3×3×3 k-mesh): 50 min on 32 vCPUs (AMD EPYC).", "Our DFT code, r²SCAN DFPT Γ-point phonons with their ground state, 2 runs (16 atoms): 51 s (3×3×3 k-mesh) and 54 s (32 k-points) on 16 vCPUs (AMD EPYC).", "Together these used 27 vCPU-hours."]}}